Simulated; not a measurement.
{"title": "On InF₃(01-12), one In atom takes 3 I in exchange for the surface's halide", "sort": "ligand exchange", "process": "A model of a step in thermal atomic layer etching. Materials and reagents are varied systematically, so this pair needn't be a known or workable etch.", "surface": "InF₃(01-12). The reacting atom is one of the top In atoms, chosen for its low coordination. It starts with 6 F as neighbours, of which no F is terminal.", "notation": "Each energy is that of its equation's right side less the left, so it's negative where energy is released. What isn't in square brackets is a gas.", "series": [{"series": "On fluorides and fluorinated surfaces, a metal atom takes 3 I in exchange for the surface's halide", "what_changes": "the surface", "here": "InF₃(01-12)"}, {"series": "On InF₃(01-12), one In atom takes 3 of an anionic ligand in exchange for the surface's halide", "what_changes": "the ligand", "here": "I"}, {"series": "On InF₃(01-12), one In atom takes one I after another", "what_changes": "their number", "here": 3}, {"series": "On fluorides and fluorinated surfaces, a metal atom takes as many I as its valence", "what_changes": "the surface", "here": "InF₃(01-12)"}], "method": {"slab": "The slab was cut from the crystal, at r²SCAN+rVV10's lattice, as a stoichiometric and nonpolar one whose ending the learned potential PET-MAD chose. Both its sides were relaxed in r²SCAN+rVV10 before its lowest atoms were held. As it relaxed, the face rebuilt itself, so that its top octahedra share edges in pairs, and none has a terminal F. For this record DFT relaxed all but the 24 held atoms of the slab's 96 (In₂₄F₇₂), in a periodic cell of 11.46 by 11.74 Å at 61° (1.17 nm²) that is 30 Å high.", "dft": "Plane-wave PAW DFT in our DFT code, with a cutoff of 570 eV (around which the plane waves fade out), the Γ point alone, Gaussian smearing of 0.02 eV and a dipole correction. Each gas is one molecule in a box, at the same cutoff. Structures were converged on r²SCAN+rVV10's own forces, to 0.03 eV/Å unless a doubt says otherwise, by our optimiser, in which a learned potential only chooses the next point. Each energy is then a single point with a search for lower electronic states, magnetic ones included. The values in HSE06-D3(BJ), rev-vdW-DF2, RPBE and ωB97M-V are such single points on r²SCAN+rVV10's structures, and not those methods' own minima or saddles. RPBE has no dispersion term, so can put a state that dispersion binds, as it does a large adsorbed molecule, far too high.", "search": "Each changed surface was searched with the potential PET-MAD-S 1.6, learned from r²SCAN without spin, with D3(BJ) added, in 432 to 480 relaxations from random starts, short hot dynamics, ligands placed anew and hops of anions. Only forms in which every ligand is whole and bonded to the reacting atom, and no other metal atom has moved by over 1.6 Å, were counted. Those counts include a deeper search, from new starts and with more moves of anions, for the surface with 2 I on its In atom and 2 F fewer, the surface with 3 I on its In atom and 3 F fewer and the surface without its In atom and 3 F. The vacancy was also searched without the limit on moves, which found nothing over 0.1 eV below the given form. More starts were then made from these states' forms and their relatives' (with other ligands, or more or fewer, on this slab or a like one), and most were first relaxed and ranked with a second learned potential. Such a start led DFT to the given form of [the surface without its In atom and 3 F]. This record's counts and times leave out that ranking, and the starts that weren't kept. Molecules' shapes and spins were searched with the learned potential OrbMol-v2. DFT relaxed the lowest one or few of each, and its own lowest is given. A lower form may exist.", "crystal": "The bulk crystal is InF₃ in the space group R-3c, relaxed in r²SCAN+rVV10, with a 5×5×5 mesh of k-points."}, "known_errors": ["This sort missed our check against the temperatures at which chlorosilanes and TiCl₄ begin to etch fluoride powders, which tests only an order. Over 17 cases, the energy of an atom's whole removal from one flat face in r²SCAN+rVV10 put 28 of 38 like pairs (74%) in the measured order, where the mark was 75% and chance gives 50%. Those cases rest on seven slabs, and no other ligand or sort of surface was tested.", "A search with twice the effort and another seed led DFT to a form of one of the changed surfaces over 0.1 eV lower in 11 of 46 repeated cases (by up to 1.33 eV). Those repeats were made without any deeper search. On halides, slabs with 1.5 to 2.1 times the atoms changed 12 cases' energies by 0.076 eV on average (2.1% of their mean size), and by at most 0.22. VASP, on the same structures and where it found the same total moments, changed 26 cases' energies by 0.035 eV on average (1.3% of their mean size), and by at most 0.18. A finer k-mesh changed 24 cases' energies by 0.007 eV on average (0.2% of their mean size), and by at most 0.08.", "With two or more ligands on the atom, one search alone can miss a far lower form. ", "Molecules and crystals passed our check of the changes between like cases, against measured or tabulated enthalpies, which include the vibrations that these energies lack. r²SCAN+rVV10's mean errors, with their shares of the enthalpies' mean size, were 0.17 eV (5%) for 19 sublimations of halides, 0.10 eV (9%) for 13 gaseous dimers and adducts, 0.31 eV (33%) for 9 gas reactions that each exchange two to four F for Cl (half of it from InF₃ alone) and 0.33 eV (35%) for 4 reactions that form gaseous acetylacetonates. In the first two groups its values mostly lie above the enthalpies. On r²SCAN+rVV10's structures the four shares were 4, 8, 50 and 52% in HSE06-D3(BJ); 11, 10, 39 and 46% in rev-vdW-DF2; 43, 42, 41 and 53% in RPBE; 4, 5, 35 and 24% in ωB97M-V.", "Energies are electronic ones, extrapolated to no smearing, with no zero-point, thermal or entropy terms and no spin–orbit coupling. They hold for this slab and coverage, and the slab's size wasn't varied for this case.", "These are differences between minima. No barrier was calculated, nor any decomposition of the ligands, and each gas is the one written molecule, though some would condense or form larger ones."], "values": [{"quantity": "energy to take up the last ligand from its acid", "definition": "[the surface with 2 I on its In atom and 2 F fewer] + HI → [the surface with 3 I on its In atom and 3 F fewer] + HF", "eV": {"r²SCAN+rVV10": 0.05, "HSE06-D3(BJ)": -0.01, "rev-vdW-DF2": 0.1, "RPBE": 0.54, "ωB97M-V": 0.06}, "agreement": "The 4 methods with dispersion lie on both sides of zero, and span 0.11 eV. RPBE, without dispersion, has the same sign as r²SCAN+rVV10."}, {"quantity": "energy for the atom to leave with its ligands", "definition": "[the surface with 3 I on its In atom and 3 F fewer] → [the surface without its In atom and 3 F] + InI₃", "eV": {"r²SCAN+rVV10": 2.5, "HSE06-D3(BJ)": 2.17, "rev-vdW-DF2": 1.71, "RPBE": -0.53, "ωB97M-V": 2.31}, "agreement": "The 4 methods with dispersion agree on the sign, and span 0.79 eV, or 32% of r²SCAN+rVV10's value. RPBE, without dispersion, has the opposite sign to r²SCAN+rVV10."}, {"quantity": "energy for the atom to leave as its plain halide", "definition": "[the starting surface] → [the surface without its In atom and 3 F] + InF₃", "eV": {"r²SCAN+rVV10": 4.86, "HSE06-D3(BJ)": 4.41, "rev-vdW-DF2": 3.85, "RPBE": 2.49, "ωB97M-V": 4.68}, "agreement": "The 4 methods with dispersion agree on the sign, and span 1.01 eV, or 21% of r²SCAN+rVV10's value. RPBE, without dispersion, has the same sign as r²SCAN+rVV10."}, {"quantity": "energy of the whole removal from this site", "definition": "[the starting surface] + 3 HI → [the surface without its In atom and 3 F] + InI₃ + 3 HF", "eV": {"r²SCAN+rVV10": 1.97, "HSE06-D3(BJ)": 1.14, "rev-vdW-DF2": 1.08, "RPBE": -0.19, "ωB97M-V": 1.75}, "agreement": "The 4 methods with dispersion agree on the sign, and span 0.89 eV, or 45% of r²SCAN+rVV10's value. RPBE, without dispersion, has the opposite sign to r²SCAN+rVV10."}, {"quantity": "energy of the whole removal from the bulk crystal", "definition": "[one In atom's share of the bulk crystal] + 3 HI → InI₃ + 3 HF", "eV": {"r²SCAN+rVV10": 0.78, "HSE06-D3(BJ)": 0.06, "rev-vdW-DF2": 0.17, "RPBE": -0.73, "ωB97M-V": 0.59}, "agreement": "The 4 methods with dispersion agree on the sign, and span 0.72 eV, or 92% of r²SCAN+rVV10's value. RPBE, without dispersion, has the opposite sign to r²SCAN+rVV10."}, {"quantity": "dimerisation energy of the product", "definition": "2 InI₃ → (InI₃)₂", "eV": {"r²SCAN+rVV10": -1.11, "HSE06-D3(BJ)": -1.17, "rev-vdW-DF2": -0.93, "RPBE": -0.48, "ωB97M-V": -1.07}, "agreement": "The 4 methods with dispersion agree on the sign, and span 0.24 eV, or 22% of r²SCAN+rVV10's value. RPBE, without dispersion, has the same sign as r²SCAN+rVV10."}, {"quantity": "energy to take up the last ligand from another reagent", "definition": "[the surface with 2 I on its In atom and 2 F fewer] + SiI₄ → [the surface with 3 I on its In atom and 3 F fewer] + SiFI₃", "eV": {"r²SCAN+rVV10": -0.53, "HSE06-D3(BJ)": -0.38, "rev-vdW-DF2": -0.4, "RPBE": 0.06, "ωB97M-V": -0.52}, "agreement": "The 4 methods with dispersion agree on the sign, and span 0.15 eV, or 28% of r²SCAN+rVV10's value. RPBE, without dispersion, has the opposite sign to r²SCAN+rVV10."}, {"quantity": "energy of the whole removal from this site by that reagent", "definition": "[the starting surface] + 3 SiI₄ → [the surface without its In atom and 3 F] + InI₃ + 3 SiFI₃", "eV": {"r²SCAN+rVV10": 0.25, "HSE06-D3(BJ)": 0.02, "rev-vdW-DF2": -0.42, "RPBE": -1.63, "ωB97M-V": 0.03}, "agreement": "The 4 methods with dispersion disagree on the sign, and span 0.67 eV, at least twice the size of r²SCAN+rVV10's value. RPBE, without dispersion, has the opposite sign to r²SCAN+rVV10."}], "notes": ["In the search for the surface with 2 I on its In atom and 2 F fewer, the learned potential met a form 0.66 eV below its own lowest, in which a ligand was no longer bonded to the reacting atom, and which DFT didn't calculate. That form was passed over, so the state may be metastable.", "In the search for the surface with 3 I on its In atom and 3 F fewer, the learned potential met a form 0.78 eV below its own lowest, in which a ligand was no longer bonded to the reacting atom, and which DFT didn't calculate. That form was passed over, so the state may be metastable.", "With 3 I, 1 of the surface's own F has gone to a new site, and that state's energy includes this, on which the methods can differ much."], "states": {"about": "All of these are r²SCAN+rVV10's, unless a key names another method. An atom's number is its place in the cell, and a bonded neighbour is any atom within about 1.3 times the sum of the covalent radii. A slab's gap and edges are those of the whole thin slab at its k-points, surface states and underside included, so they aren't the material's own. Where a molecule has no bound empty level, its LUMO is a state of its box. The dipole is the whole cell's, and is positive where its positive end is on top. Numbers differ from state to state. Positions are those of the reacting atom, its ligands and their bonded neighbours, or of the atoms around a vacancy, with the vacuum along +z.", "each": [{"state": "the starting surface", "formula": "In₂₄F₇₂", "bonded_neighbours_Å": {"In22": "F41 2.08, F42 2.08, F74 2.09, F86 2.09, F88 2.10, F91 2.13"}, "bonds_that_tie_it_to_the_surface_Å": {"In22": [2.08, 2.08, 2.09, 2.09, 2.1, 2.13]}, "bader_charges_e": {"In22": 2.23}, "gap_eV": {"r²SCAN+rVV10": 4.75, "HSE06-D3(BJ)": 6.19}, "band_edges_from_the_vacuum_eV": {"r²SCAN+rVV10": {"highest_filled": -9.62, "lowest_empty": -4.87}, "HSE06-D3(BJ)": {"highest_filled": -10.73, "lowest_empty": -4.55}}, "dipole_e_Å": -0.01, "positions_Å": "In22 2.01 -0.08 14.93; F41 0.46 1.10 15.64; F42 1.37 0.62 13.08; F74 3.32 1.38 15.64; F86 3.42 -1.03 13.72; F88 0.45 -1.48 14.90; F91 3.22 -1.28 16.20"}, {"state": "the surface with 2 I on its In atom and 2 F fewer", "formula": "In₂₄I₂F₇₀", "other_starts_relaxed_by_dft_lie_higher_by_eV": [0.05, 0.11, 0.2], "bonded_neighbours_Å": {"In22": "F85 2.06, F41 2.09, F73 2.12, F87 2.13, I95 2.80, I96 2.98"}, "bonds_that_tie_it_to_the_surface_Å": {"In22": [2.06, 2.09, 2.12, 2.13]}, "ligands'_bonds_to_metal_atoms_Å": ["I: I95–In21 2.83, I95–In22 2.80", "I: I96–In22 2.98, I96–In24 2.80"], "rise_from_its_starting_place_Å": 0.14, "bader_charges_e": {"In22": 1.92, "I95": -0.3, "I96": -0.39, "sum over the ligands": -0.69}, "gap_eV": {"r²SCAN+rVV10": 2.65, "HSE06-D3(BJ)": 3.45}, "dipole_e_Å": 0.16}, {"state": "the surface with 3 I on its In atom and 3 F fewer", "formula": "In₂₄I₃F₆₉", "other_starts_relaxed_by_dft_lie_higher_by_eV": [0.26, 0.29], "bonded_neighbours_Å": {"In22": "F85 2.07, F86 2.10, I95 2.75, I94 2.76, I96 2.88"}, "bonds_that_tie_it_to_the_surface_Å": {"In22": [2.07, 2.1]}, "ligands'_bonds_to_metal_atoms_Å": ["I: I94–In22 2.76, I94–In23 2.97", "I: I95–In21 2.95, I95–In22 2.75", "I: I96–In22 2.88, I96–In24 2.87"], "rise_from_its_starting_place_Å": 1.17, "bader_charges_e": {"In22": 1.57, "I94": -0.35, "I95": -0.33, "I96": -0.39, "sum over the ligands": -1.07}, "gap_eV": {"r²SCAN+rVV10": 2.68, "HSE06-D3(BJ)": 3.45}, "band_edges_from_the_vacuum_eV": {"r²SCAN+rVV10": {"highest_filled": -7.28, "lowest_empty": -4.6}, "HSE06-D3(BJ)": {"highest_filled": -7.72, "lowest_empty": -4.27}}, "dipole_e_Å": 0.11, "positions_Å": "In21 0.05 1.97 14.32; In22 1.84 -1.33 16.10; In23 -1.56 -1.58 15.00; In24 4.70 -3.03 14.98; F85 3.17 -1.66 14.54; F86 0.49 -1.59 14.51; I94 -0.26 -2.42 17.54; I95 1.93 1.39 16.52; I96 4.11 -2.18 17.65"}, {"state": "HI", "formula": "HI", "bonded_neighbours_Å": {"H1": "I2 1.61"}, "bader_charges_e": {"H1": -0.06, "I2": 0.06}}, {"state": "HF", "formula": "HF", "bonded_neighbours_Å": {"H1": "F2 0.92"}, "bader_charges_e": {"H1": 0.72, "F2": -0.72}}, {"state": "the surface without its In atom and 3 F", "formula": "In₂₃F₆₉", "other_starts_relaxed_by_dft_lie_higher_by_eV": [0.22, 0.49, 0.71, 0.75], "bonded_neighbours_Å": {"F41": "In21 2.05, In8 2.10", "In21": "F40 1.93, F34 2.05, F41 2.05, F81 2.09, F69 2.09", "F40": "In21 1.93", "F84": "In9 2.07, In23 2.17", "F72": "In20 2.10, In17 2.14", "In23": "F59 2.07, F75 2.09, F68 2.10, F87 2.10, F74 2.15, F84 2.17", "F87": "In23 2.10, In9 2.14", "In9": "F84 2.07, F77 2.09, F82 2.10, F88 2.10, F43 2.10, F87 2.14"}, "gap_eV": {"r²SCAN+rVV10": 3.93, "HSE06-D3(BJ)": 5.39}, "dipole_e_Å": -0.36, "positions_Å": "In9 -5.19 -0.58 14.92; In21 -0.12 1.24 14.42; In23 -7.16 -3.26 14.96; F40 -0.06 1.31 16.34; F41 1.30 0.51 13.12; F72 3.00 3.24 15.85; F84 -6.94 -1.30 14.07; F87 -6.02 -2.05 16.24"}, {"state": "InI₃", "formula": "InI₃", "bonded_neighbours_Å": {"In1": "I3 2.64, I4 2.64, I2 2.64"}, "bader_charges_e": {"In1": 1.12, "I2": -0.37, "I3": -0.37, "I4": -0.37}, "homo_lumo_gap_eV": {"r²SCAN+rVV10": 3.43, "HSE06-D3(BJ)": 4.08}, "positions_Å": "In1 8.23 8.17 8.59; I2 9.59 8.50 6.34; I3 6.42 6.26 8.76; I4 8.70 9.74 10.66"}, {"state": "InF₃", "formula": "InF₃", "bonded_neighbours_Å": {"In1": "F4 1.92, F3 1.92, F2 1.92"}, "bader_charges_e": {"In1": 2.05, "F4": -0.68}}, {"state": "(InI₃)₂", "formula": "In₂I₆", "bonded_neighbours_Å": {"In1": "I3 2.65, I4 2.65, I8 2.86, I2 2.87", "In5": "I6 2.65, I7 2.65, I2 2.86, I8 2.87"}, "bader_charges_e": {"In1": 1.15, "In5": 1.15, "I8": -0.39}}, {"state": "SiI₄", "formula": "SiI₄", "bonded_neighbours_Å": {"Si1": "I5 2.44, I3 2.44, I2 2.44, I4 2.44"}, "bader_charges_e": {"Si1": 2.04, "I5": -0.51}}, {"state": "SiFI₃", "formula": "SiI₃F", "bonded_neighbours_Å": {"Si1": "F2 1.58, I5 2.42, I3 2.42, I4 2.42"}, "bader_charges_e": {"Si1": 2.5, "F2": -0.87, "I5": -0.54}}]}, "run_times": ["r²SCAN+rVV10 relaxation in our DFT code, with the learned potential PET-MAD choosing the steps, 18 runs (92 to 96 atoms): 27 to 178 s each on 16 vCPUs (AMD EPYC, AMD EPYC 9755, Intel Xeon).", "r²SCAN+rVV10 single point in our DFT code, with a search for lower electronic states, 18 runs (92 to 96 atoms): 34 to 186 s each on 16 vCPUs (AMD EPYC, AMD EPYC 9755, Intel Xeon).", "search for low forms with the learned potential PET-MAD and D3(BJ), 9 runs (92 to 96 atoms): 599 to 2,732 s each on 16 vCPUs (AMD EPYC, Intel Xeon).", "search for low forms with the learned potential PET-MAD and D3(BJ) (96 atoms): 1,426 s on 32 vCPUs (AMD EPYC).", "rev-vdW-DF2 single point in our DFT code, with a search for lower electronic states, 5 runs (92 to 96 atoms): 29 to 120 s each on 16 vCPUs (AMD EPYC, AMD EPYC 9755, Intel Xeon).", "RPBE single point in our DFT code, with a search for lower electronic states, 5 runs (92 to 96 atoms): 19 to 54 s each on 16 vCPUs (AMD EPYC, AMD EPYC 9755, Intel Xeon).", "HSE06-D3(BJ) single point in our DFT code, with a search for lower electronic states, 2 runs (92 to 96 atoms): 15 s each on one H200.", "ωB97M-V single point in our DFT code, with a search for lower electronic states, 2 runs (92 to 96 atoms): 20 to 52 s each on one H200.", "HSE06-D3(BJ) single point in our DFT code, with a search for lower electronic states, 2 runs (96 atoms): 210 to 253 s each on 16 vCPUs (AMD EPYC, Intel Xeon).", "ωB97M-V single point in our DFT code, with a search for lower electronic states, 2 runs (96 atoms): 738 to 1,236 s each on 16 vCPUs (AMD EPYC, Intel Xeon).", "search for a molecule's low forms with the learned potential OrbMol-v2, 7 runs (2 to 7 atoms): 9 to 20 s each on 8 vCPUs (AMD EPYC).", "r²SCAN+rVV10 relaxation of a molecule in our DFT code, with the learned potential OrbMol-v2 choosing the steps, 7 runs (2 to 8 atoms): 12 to 28 s each on 16 vCPUs (AMD EPYC, Intel Xeon).", "r²SCAN+rVV10 single point of a molecule in our DFT code, with a search for lower electronic states, 6 runs (2 to 5 atoms): 32 to 56 s each on 8 vCPUs (AMD EPYC).", "rev-vdW-DF2 single point of a molecule in our DFT code, with a search for lower electronic states, 6 runs (2 to 5 atoms): 18 to 25 s each on 8 vCPUs (AMD EPYC).", "RPBE single point of a molecule in our DFT code, with a search for lower electronic states, 6 runs (2 to 5 atoms): 9 to 13 s each on 8 vCPUs (AMD EPYC).", "HSE06-D3(BJ) single point of a molecule in our DFT code, with a search for lower electronic states, 3 runs (2 to 4 atoms): 19 to 23 s each on 8 vCPUs (AMD EPYC).", "ωB97M-V single point of a molecule in our DFT code, with a search for lower electronic states, 3 runs (2 to 4 atoms): 58 to 90 s each on 8 vCPUs (AMD EPYC).", "HSE06-D3(BJ) single point in our DFT code, with a search for lower electronic states (92 atoms): 12 s on one H100.", "ωB97M-V single point in our DFT code, with a search for lower electronic states (92 atoms): 25 s on one H100.", "HSE06-D3(BJ) single point of a molecule in our DFT code, with a search for lower electronic states, 2 runs (4 to 8 atoms): 62 to 105 s each on 16 vCPUs (Intel Xeon).", "ωB97M-V single point of a molecule in our DFT code, with a search for lower electronic states, 2 runs (4 to 8 atoms): 134 to 185 s each on 16 vCPUs (AMD EPYC, Intel Xeon).", "r²SCAN+rVV10 single point of a molecule in our DFT code, with a search for lower electronic states (8 atoms): 92 s on 16 vCPUs (Intel Xeon).", "rev-vdW-DF2 single point of a molecule in our DFT code, with a search for lower electronic states (8 atoms): 67 s on 16 vCPUs (Intel Xeon).", "RPBE single point of a molecule in our DFT code, with a search for lower electronic states (8 atoms): 14 s on 16 vCPUs (AMD EPYC).", "HSE06-D3(BJ) single point of a molecule in our DFT code, with a search for lower electronic states, 2 runs (5 atoms): 11 to 17 s each on one H200.", "ωB97M-V single point of a molecule in our DFT code, with a search for lower electronic states, 2 runs (5 atoms): 18 to 20 s each on one H200.", "r²SCAN+rVV10 single point of the bulk crystal in our DFT code, with a search for lower electronic states (8 atoms): 4 s on 16 vCPUs (AMD EPYC).", "rev-vdW-DF2 single point of the bulk crystal in our DFT code, with a search for lower electronic states (8 atoms): 5 s on 16 vCPUs (AMD EPYC).", "RPBE single point of the bulk crystal in our DFT code, with a search for lower electronic states (8 atoms): 4 s on 16 vCPUs (AMD EPYC).", "HSE06-D3(BJ) single point of the bulk crystal in our DFT code, with a search for lower electronic states (8 atoms): 83 s on 16 vCPUs (AMD EPYC).", "ωB97M-V single point of the bulk crystal in our DFT code, with a search for lower electronic states (8 atoms): 22 s on one H200."]}